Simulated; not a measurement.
{"formula": "Sc4InGaN2", "space_group": "P-6m2", "property": "relaxed structure and formation energy", "method": {"name": "r²SCAN", "program": "dft", "known_error": "On compounds other than oxides and halides in our tests, it missed measured formation enthalpies by 0.06 eV per atom and volumes by 1.6% on average. Its competing phases and elements may have used any of our builds. Put on one zero, their energies agreed within 0.13 meV per atom in nine of ten, but about one magnetic run in fifty ended in another state."}, "notes": ["A learned potential took the relaxation's first steps, and DFT finished it. No distortion of lower symmetry was looked for, except any that an order of spins or orbitals brings, so the crystal may be unstable against one.", "The hull is built from a list of measured and predicted phases of these elements, in the same method. Most of those were relaxed by a learned potential and then loosely by DFT, which in a few left the potential's cell as it was.", "In our tests the cohesive energies of 22 transition metals missed by 0.4 eV per atom on average, and a compound carries its elements' errors in proportion.", "The states at the Fermi level are averaged over about 0.1 eV.", "A label such as Sc1 counts that element's sites, in the structure's order.", "Our list of phases has no other structure of this formula, so none was compared."], "values": {"formation_energy_eV_per_atom": -1.337, "energy_above_hull_meV_per_atom": 77, "cohesive_energy_eV_per_atom": 5.2, "band_gap_eV": 0.0, "states_at_fermi_level_per_eV_per_atom": 0.51, "unenhanced_sommerfeld_coefficient_mJ_per_K2_per_mol_of_atoms": 1.2, "density_g_per_cm3": 4.96, "volume_Å3_per_atom": 16.43, "magnetic_order": "none", "dimensions_of_bonding": 3, "is_polar": false, "nearest_neighbours_Å": {"Sc–N": 2.22, "Sc–Ga": 2.93, "Sc–In": 3.14}, "neighbours": {"Sc1": "3 N at 2.25 Å, 3 Ga at 2.93 Å and 9 Sc (3 at 3.07 and 6 at 3.25 Å)", "Sc2": "3 N at 2.22 Å, 9 Sc (3 at 3.07 and 6 at 3.25 Å) and 3 In at 3.14 Å", "In": "6 Sc at 3.14 Å and 6 In at 3.25 Å [anticuboctahedron]", "Ga": "6 Sc at 2.93 Å and 6 Ga at 3.25 Å [anticuboctahedron]", "N": "6 Sc (3 at 2.22 and 3 at 2.25 Å) [NSc₆ octahedron, angles 87 to 94°]"}, "lowest_mixture_of_other_formulas": [{"formula": "ScN", "space_group": "Fm-3m", "share_of_atoms": 0.375, "formation_energy_eV_per_atom": -2.18, "structure_is_from": "the Materials Project"}, {"formula": "Sc2InGa2", "space_group": "P4/mbm", "share_of_atoms": 0.312, "formation_energy_eV_per_atom": -0.64, "structure_is_from": "Alexandria"}, {"formula": "Sc3InN", "space_group": "Pm-3m", "share_of_atoms": 0.312, "formation_energy_eV_per_atom": -1.271, "structure_is_from": "the Materials Project"}], "energy_above_that_mixture_meV_per_atom": 77}, "structure": {"cell": {"a": 3.248, "c": 14.386}, "sites": [["Sc", "2g", 0, 0, 0.3436], ["Sc", "2h", "1/3", "2/3", 0.1747], ["In", "1a", 0, 0, 0], ["Ga", "1d", "1/3", "2/3", 0.5], ["N", "2i", "2/3", "1/3", 0.2572]], "relaxed_in": "r²SCAN", "before_relaxation": {"source": "a calculated one from the Open Quantum Materials Database", "space_group": "P-6m2", "cell": {"a": 3.246, "c": 14.444}, "sites": [["Sc", "2g", 0, 0, 0.3427], ["Sc", "2h", "1/3", "2/3", 0.1744], ["In", "1a", 0, 0, 0], ["Ga", "1d", "1/3", "2/3", 0.5], ["N", "2i", "2/3", "1/3", 0.2566]]}}, "notes_on_the_results": {"notes": ["Through its 3 N, each Sc shares edges with 3 Sc, and corners with 9 Sc (Sc–N–Sc 92 to 179°). That count leaves out In and Ga.", "The formation energy is relative to hcp Sc (ferromagnetic in r²SCAN, unlike the real metal; the moments lower that metal by about 40 meV per Sc atom), tetragonal In, α-Ga and N₂ molecules.", "No lower state came from starting with parallel or opposed spins."]}, "run_times": {"relaxation_and_ground_state": ["The learned potential PET-MAD, first guess at the structure, which DFT may not use (8 atoms): 14 s on 4 vCPUs (AMD EPYC).", "r²SCAN single point, 10 runs (8 atoms): from 9 s (363 k-points, light settings) to 39 s (900 k-points) on 4 vCPUs, summing to 4.1 min.", "r²SCAN single point, 2 runs (16 atoms, 288 k-points, spin-polarised, light settings): 25 s each on 16 vCPUs (Intel Xeon).", "r²SCAN relaxation (8 atoms, 432 k-points, 5 steps): 40 s on 4 vCPUs (Intel Xeon).", "r²SCAN single point with band energies (8 atoms, 432 k-points, bands at 150 k-points): 38 s on 4 vCPUs (AMD EPYC).", "Together these used 36 vCPU-minutes."]}}